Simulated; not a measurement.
{"formula": "HgSbF6", "space_group": "P4_2/mcm", "property": "magnetic ground state among collinear orders", "method": {"name": "r²SCAN", "program": "dft", "known_error": "On insulators without a U in our tests, it told rightly whether a magnet has a net moment or is an antiferromagnet in 124 of 135, missed measured ordered moments by 0.4 μB on average, and gave an order to 9 of 22 that really have none. Its competing phases and elements may have used any of our builds. Put on one zero, their energies agreed within 0.13 meV per atom in nine of ten, but about one magnetic run in fifty ended in another state."}, "notes": ["The moments are spins alone, and a site's is that within a sphere whose radius is about 0.4 of its atom's shortest bond.", "The values with spin–orbit coupling rest on a further run, with no atom moved and the spins started along c. All the others leave it out."], "caution": "Some of these results are doubtful; see the notes after them.", "values": {"magnetic_order": "antiferromagnetic", "kind_of_order_is_decided_in_this_method": true, "net_moment_μB_per_formula_unit": 0.0, "site_moments_μB": {"Hg": [0.28, -0.28]}, "with_spin_orbit": {"sizes_of_spin_moments_μB": {"Hg": 0.28}}, "without_it_on_the_same_k_points": {"sizes_of_spin_moments_μB": {"Hg": 0.28}}, "list_of_orders": [{"order": "the ground state's order (spins opposed in all of the Hg–Hg pairs at 4.81 Å and half at 5.17 Å)", "energy_meV_per_magnetic_atom": -41}, {"order": "spins opposed in all of the Hg–Hg pairs at 4.81 Å and all at 5.17 Å", "energy_meV_per_magnetic_atom": -39}, {"order": "spins opposed in all of the Hg–Hg pairs at 4.81 Å and none at 5.17 Å", "energy_meV_per_magnetic_atom": -28}, {"order": "spins opposed in half of the Hg–Hg pairs at 4.81 Å and all at 5.17 Å", "energy_meV_per_magnetic_atom": -22}, {"order": "parallel spins", "energy_meV_per_magnetic_atom": 0}]}, "structure": {"cell": {"a": 5.178, "c": 9.677}, "sites": [["Hg", "2b", 0, 0, 0.25], ["Sb", "2c", 0.5, 0.5, 0], ["F", "4i", 0.2396, 0.2396, 0], ["F", "8o", 0.3156, 0.3156, 0.3619]], "relaxed_in": "r²SCAN", "starting_structure": "a calculated one, made by putting other elements into a structure from the Materials Project or the Crystallography Open Database and relaxing it with the learned potential PET-OMat"}, "ground_state": {"method": "r²SCAN", "program": "dft", "energy_above_hull_meV_per_atom": 87}, "notes_on_the_results": {"notes": ["By their coarse meshes of k-points, the list's energies can be several meV off.", "Spins are opposed in all of the Hg–Hg pairs at 4.84 Å and in half at 5.18 Å. The spins form alternating (102) layers, 3.5 Å apart.", "This is the lowest state found from ten collinear starts. The list's distances and energies, per Hg, are from rougher runs with fewer k-points, on the structure relaxed from parallel spins. With the two compared states relaxed and with the full k-points, this state lies 44 meV per Hg below parallel spins. The list leaves out further states, from −22 up. In the list, the states at −28 and 0 are metals.", "In its magnetic order, a distortion strains the crystal by up to 0.3%, which is averaged out in the structure that is given.", "In r²SCAN, a gap as narrow as this crystal's is often half the real one, or less."]}}